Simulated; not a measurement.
{"series": "Capture at the (-3/-4) level of Hg on a cation's site, in several hosts", "what_changes": "the host", "about": "These values are gathered from the members' own records, and the series may have further members that aren't given here. A pair of members is compared in the methods that have both. The methods disagree on it if two put it in opposite orders, each by more than any stated margin, and it's otherwise too close to tell if one is within that margin. Signs are counted likewise. A percentage is null where the mean size is within the margin. Agreement between methods doesn't show that they're right.", "quantities": [{"quantity": "the level above the valence band, in eV", "methods_and_checks": ["DFT, in supercells of 120 to 224 sites, with the screened hybrid HSE06, r²SCAN with 1/ε∞ of exact exchange (DD-r²SCAN), the middle-range hybrid HISS and plain r²SCAN. Each has its own band edges and its own curves, along the line between the two charges' minima. A small v is a vacancy. HSE06's levels passed their lab check, missing 55 measured ones, mostly in Si, Ge and GaN, by 0.13 eV on average (10% of the gap), while HISS's and r²SCAN's failed it. HSE06's differences within a host missed by 0.14 eV, nearly their own mean size, its only three in oxides were about 0.4 eV too shallow, and no gate oxide or silicon nitride was checked."], "members": [{"member": "Hg_Zr in monoclinic ZrO₂", "note": "-3 is never the stable charge. Its own record has further notes. In Hg_Zr(-4), Hg has left its site.", "HSE06": 3.77, "DD-r²SCAN": 4.13, "HISS": 4.47, "r²SCAN": 2.91}, {"member": "Hg_Si in β-Si₃N₄", "note": "-3 is never the stable charge. Its own record has further notes. In Hg_Si(-3), Hg has left its site. In Hg_Si(-4), Hg has left its site.", "HSE06": 4.84, "DD-r²SCAN": 5.52, "HISS": 5.55, "r²SCAN": 4.13}], "agreement": {"margin": 0.03, "all methods": {"on_each_member's_sign": {"agree": 2, "disagree": 0}, "on_each_pair's_order": {"agree": 1, "disagree": 0}}, "DD-r²SCAN against HSE06": {"on_each_member's_sign": {"agree": 2, "disagree": 0}, "on_each_pair's_order": {"agree": 1, "disagree": 0}, "mean_difference": 0.52, "mean_absolute_difference_as_percent_of_the_mean_size": 12.1, "mean_absolute_difference_in_changes_between_members_as_percent_of_their_mean_size": 29.9}, "HISS against HSE06": {"on_each_member's_sign": {"agree": 2, "disagree": 0}, "on_each_pair's_order": {"agree": 1, "disagree": 0}, "mean_difference": 0.705, "mean_absolute_difference_as_percent_of_the_mean_size": 16.4, "mean_absolute_difference_in_changes_between_members_as_percent_of_their_mean_size": 0.9}, "r²SCAN against HSE06": {"on_each_member's_sign": {"agree": 2, "disagree": 0}, "on_each_pair's_order": {"agree": 1, "disagree": 0}, "mean_difference": -0.785, "mean_absolute_difference_as_percent_of_the_mean_size": 18.2, "mean_absolute_difference_in_changes_between_members_as_percent_of_their_mean_size": 14.0}}}, {"quantity": "the mean of the two charges' relaxation energies, in eV", "methods_and_checks": ["DFT, in supercells of 120 to 224 sites, with the screened hybrid HSE06, r²SCAN with 1/ε∞ of exact exchange (DD-r²SCAN), the middle-range hybrid HISS and plain r²SCAN. Each has its own band edges and its own curves, along the line between the two charges' minima. A small v is a vacancy. These missed their lab check: 20 in HSE06, mostly in GaN, were too large by 0.17 eV on average (53% of their mean), as an offset and not a factor, though changes within a host were good to 28%."], "members": [{"member": "Hg_Zr in monoclinic ZrO₂", "note": "-3 is never the stable charge. Its own record has further notes. In Hg_Zr(-4), Hg has left its site.", "HSE06": 1.44, "DD-r²SCAN": 1.46, "HISS": 1.56, "r²SCAN": 1.28}, {"member": "Hg_Si in β-Si₃N₄", "note": "-3 is never the stable charge. Its own record has further notes. In Hg_Si(-3), Hg has left its site. In Hg_Si(-4), Hg has left its site.", "HSE06": 0.98, "DD-r²SCAN": 1.02, "HISS": 1.06, "r²SCAN": 0.92}], "agreement": {"margin": 0.03, "all methods": {"on_each_member's_sign": {"agree": 2, "disagree": 0}, "on_each_pair's_order": {"agree": 1, "disagree": 0}}, "DD-r²SCAN against HSE06": {"on_each_member's_sign": {"agree": 2, "disagree": 0}, "on_each_pair's_order": {"agree": 1, "disagree": 0}, "mean_difference": 0.03, "mean_absolute_difference_as_percent_of_the_mean_size": 2.5, "mean_absolute_difference_in_changes_between_members_as_percent_of_their_mean_size": 4.3}, "HISS against HSE06": {"on_each_member's_sign": {"agree": 2, "disagree": 0}, "on_each_pair's_order": {"agree": 1, "disagree": 0}, "mean_difference": 0.1, "mean_absolute_difference_as_percent_of_the_mean_size": 8.3, "mean_absolute_difference_in_changes_between_members_as_percent_of_their_mean_size": 8.7}, "r²SCAN against HSE06": {"on_each_member's_sign": {"agree": 2, "disagree": 0}, "on_each_pair's_order": {"agree": 1, "disagree": 0}, "mean_difference": -0.11, "mean_absolute_difference_as_percent_of_the_mean_size": 9.1, "mean_absolute_difference_in_changes_between_members_as_percent_of_their_mean_size": 21.7}}}, {"quantity": "the classical barrier to capturing an electron, in eV, where the level is in the gap and the curves give one under 2.5", "methods_and_checks": ["DFT, in supercells of 120 to 224 sites, with the screened hybrid HSE06, r²SCAN with 1/ε∞ of exact exchange (DD-r²SCAN), the middle-range hybrid HISS and plain r²SCAN. Each has its own band edges and its own curves, along the line between the two charges' minima. A small v is a vacancy. These missed their lab check: half of 16 in HSE06 were 0.12 to 2.3 eV where the measured activation energy is under 0.09, so a high one doesn't show that the real capture is slow."], "members": [{"member": "Hg_Zr in monoclinic ZrO₂", "note": "-3 is never the stable charge. Its own record has further notes. In Hg_Zr(-4), Hg has left its site.", "HSE06": 0.0, "DD-r²SCAN": 0.02, "HISS": 0.0, "r²SCAN": 0.0}, {"member": "Hg_Si in β-Si₃N₄", "note": "-3 is never the stable charge. Its own record has further notes. In Hg_Si(-3), Hg has left its site. In Hg_Si(-4), Hg has left its site.", "HSE06": 0.0, "DD-r²SCAN": 0.04, "HISS": 0.0, "r²SCAN": 0.0}], "agreement": {"margin": 0.03, "all methods": {"on_each_member's_sign": {"agree": 0, "disagree": 0, "too_close_to_tell": 2}, "on_each_pair's_order": {"agree": 0, "disagree": 0, "too_close_to_tell": 1}}, "DD-r²SCAN against HSE06": {"on_each_member's_sign": {"agree": 0, "disagree": 0, "too_close_to_tell": 2}, "on_each_pair's_order": {"agree": 0, "disagree": 0, "too_close_to_tell": 1}, "mean_difference": 0.03, "mean_absolute_difference_as_percent_of_the_mean_size": null, "mean_absolute_difference_in_changes_between_members_as_percent_of_their_mean_size": null}, "HISS against HSE06": {"on_each_member's_sign": {"agree": 0, "disagree": 0, "too_close_to_tell": 2}, "on_each_pair's_order": {"agree": 0, "disagree": 0, "too_close_to_tell": 1}, "mean_difference": 0.0, "mean_absolute_difference_as_percent_of_the_mean_size": null, "mean_absolute_difference_in_changes_between_members_as_percent_of_their_mean_size": null}, "r²SCAN against HSE06": {"on_each_member's_sign": {"agree": 0, "disagree": 0, "too_close_to_tell": 2}, "on_each_pair's_order": {"agree": 0, "disagree": 0, "too_close_to_tell": 1}, "mean_difference": 0.0, "mean_absolute_difference_as_percent_of_the_mean_size": null, "mean_absolute_difference_in_changes_between_members_as_percent_of_their_mean_size": null}}}]}